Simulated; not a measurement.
{"material": "Pbcn V₂C(110) on Fd-3m Bi₂Ir₂O₇(110)", "family": "joints between two conductors", "design": {"substrate": "Bi2Ir2O7", "film": "V2C", "fit": 1}, "method": "One abrupt interface between two stoichiometric slabs in vacuum, at 0 K, with the film strained to the substrate. Indices are on the axes of each space group's standard setting. Each crystal was relaxed beforehand in r²SCAN+rVV10 in VASP. The learned potential PET-MAD ranked its faces and endings, and with D3 chose the arrangement, and but for magnetic metals and some other magnets set the film's thinning and inner displacements and each slab's far face, which DFT holds as they are. r²SCAN+rVV10 in our DFT code (PAW, 480 eV, dipole correction) relaxed up to 6 Å on each side of the interface, and the same atoms of each slab alone, for up to three pairs of endings. The values are those of the pair with the highest work of separation less the cost of its two cuts, which is the potential's less what the bare slabs gain in DFT. That pair's bare substrate is then looked up in a table, made once beforehand, of the slabs that this library's calculations relaxed for the same cut of that face. The lowest in the same cell and on the same k-mesh is taken, unless one on another mesh, or in a smaller cell that tiles this one, is clearly lower. Any with more paired anions is passed over. The table's slab is run as it stands, in this cell and on this k-mesh, and here it's 0.40 J/m² lower than the search's own. So the work of separation, the substrate's bare levels and the contact potential are that slab's. The bare film is the search's own, and may not be its lowest.", "check_against_measurements": {"summary": "The works were compared with published values for 30 pairs. The 6 pairs of solid elements, whose values rest on estimated surface energies, were 0.27 J/m² off (root mean square), but the 24 of a metal on a carbide, nitride or boride, mostly measured as liquid drops and then raised by 28% (the median by which the solid metals' calculated surface energies exceed their liquids' measured surface tensions), were 1.3 J/m² too high on average, and their differences hardly beat predicting none (1.15 against 1.26 J/m²). The work functions of 41 faces, nearly all of elements, were 0.31 eV off, and 0.11 eV too low on average. Works between other compounds, and the distance, are unchecked. About a fifth of the library was added after this comparison: most of its magnets, ordered alloys and semimetals, every crystal of over 24 atoms, and those with Pr, Nd or a noble gas.", "properties": {"work of separation": {"bar": "missed, with an error in a change of 1.18 J/m², against a bar of 0.45 and 1.44 for predicting no change", "least_change_taken_as_resolved": "1.45 J/m²"}, "contact potential": {"bar": "missed, with an error in a change of 0.41 eV, against a bar of 0.30 and 0.82 for predicting no change", "least_change_taken_as_resolved": "0.45 eV"}}}, "warnings": ["Nothing tests how far the two crystals would react in time, or whether this interface could be grown. Other faces, endings or oxygen contents can give very different values."], "caution": "Some of these results are doubtful; see the notes after them.", "substrate": {"formula": "Bi2Ir2O7", "space_group": "Fd-3m", "lattice_lengths_A": [10.308, 10.308, 10.308], "face": "(110)", "cells_in_the_ending": 1, "outer_planes_before_relaxing": "Bi₂Ir₂O₆, O₄ at 1.5 Å, Bi₂Ir₂ at 1.8 Å, O₄ at 2.1 Å", "on_the_relaxed_bare_face": "each element's outermost atom lies at a depth of 0.0 Å for Bi, 0.6 Å for O and 1.4 Å for Ir", "bare_work_function_eV": 4.46}, "film": {"formula": "V2C", "space_group": "Pbcn", "lattice_lengths_A": [4.504, 5.737, 4.997], "face": "(110)", "cells_in_the_ending": 1, "outer_planes_before_relaxing": "V₂, V₂ at 0.9 Å, V₂C₂ at 1.7 Å, V₂C₂ at 2.7 Å", "on_the_relaxed_bare_face": "each element's outermost atom lies at a depth of 0.0 Å for V and 1.4 Å for C", "note": "The lattice lengths are the unstrained crystal's, and the bare levels the strained film's.", "bare_work_function_eV": 3.86}, "fit": "2 cells of V₂C(110) on 1 of Bi₂Ir₂O₇(110), with [1-10] along [1-10], in 75.1 Å² and 184 atoms; the film is strained by +3.1% and −0.1% in the plane and −0.8% along its normal", "values": {"work_of_separation_J_per_m2": 5.51, "shortest_distance_across_A": 1.7, "contact_potential_eV": -0.6}, "standard_errors": {}, "definitions": {"work_of_separation_J_per_m2": "The energy to part the interface into two relaxed slabs, with the film still strained.", "shortest_distance_across_A": "The shortest distance between an atom of the substrate and one of the film.", "contact_potential_eV": "The film's work function less the substrate's, on the bare faces that join."}, "search": ["the learned potential PET-MAD, with D3's dispersion, relaxed 96 placings of 9 pairs of endings, and has a work of separation of 6.17 J/m² for this one, against its own bare slabs", "Bi₂Ir₂O₇ ends, before relaxing and in one cell of its face, in Bi₂Ir₂O₆, O₄ at 1.5 Å, Bi₂Ir₂ at 1.8 Å, O₄ at 2.1 Å", "V₂C ends, before relaxing and in one cell of its face, in V₂, V₂ at 0.9 Å, V₂C₂ at 1.7 Å, V₂C₂ at 2.7 Å"], "other_endings": ["with Bi₂Ir₂O₇ ending in O₄, Bi₂Ir₂ at 0.3 Å, O₄ at 0.6 Å, Bi₂Ir₂O₆ at 2.1 Å, the search's own cells rank 0.69 J/m² behind in the same DFT, and that pair was taken no further", "with V₂C ending in V₂, V₂C₂ at 0.9 Å, V₂C₂ at 1.8 Å, V₂ at 2.7 Å, the search's own cells rank 0.81 J/m² behind in the same DFT, and that pair was taken no further"], "bonding": "shortest distance across 1.70 Å (V–O, the film's atom first); contacts within 1.17 times their covalent radii and 0.7 Å of both atoms' shortest: V–O 17.3 per nm² at 1.70–2.03 Å, V–Ir 4.0 per nm² at 2.36–2.47 Å, V–Bi 2.7 per nm² at 2.85–2.86 Å", "structure": {"cell_A": [[7.289, 0.0, 0.0], [0.0, 10.308, 0.0], [0.0, 0.0, 40.96]], "symbols": "O O O O Bi Bi Ir Ir O O O O Bi Bi Ir Ir O O O O O O O O O O Bi Bi Ir Ir O O O O Bi Bi Ir Ir O O O O O O O O O O Bi Bi Ir Ir O O O O Bi Bi Ir Ir O O O O O O O O O O Bi Bi Ir Ir O O O O Bi Bi Ir Ir O O O O O O V V C C C C V V V V V V V V C C C C V V V V V V V V C C C C V V V V V V V V C C C C V V V V V V V V C C C C V V V V V V V V C C C C V V V V V V V V C C C C V V V V V V V V C C C C V V V V V V", "substrate_atoms": 88, "positions_from_the_learned_potential_A": [[1.55, 10.13, 6.75], [2.23, 2.63, 6.72], [5.2, 2.76, 6.76], [5.88, 10.26, 6.71], [7.08, 4.16, 6.9], [3.44, 8.72, 6.9], [7.27, 8.99, 7.17], [3.62, 3.89, 7.17], [5.81, 7.76, 7.41], [5.1, 5.18, 7.4], [2.17, 5.13, 7.41], [1.46, 7.71, 7.4], [5.49, 1.26, 8.39], [1.85, 1.31, 8.38], [5.45, 6.48, 8.83], [1.81, 6.41, 8.83], [0.01, 2.75, 8.47], [3.66, 10.13, 8.46], [3.61, 7.31, 8.74], [7.25, 5.57, 8.75], [3.67, 3.0, 8.84], [0.03, 9.88, 8.84], [5.13, 5.16, 10.3], [5.77, 7.76, 10.31], [1.49, 7.73, 10.3], [2.13, 5.12, 10.31], [3.64, 9.13, 10.6], [7.29, 3.76, 10.6], [3.65, 3.86, 10.64], [7.29, 9.03, 10.64], [2.12, 2.61, 10.99], [1.53, 10.26, 11.0], [5.77, 10.28, 10.99], [5.17, 2.63, 11.0], [1.82, 6.44, 12.43], [5.47, 6.44, 12.43], [1.82, 1.29, 12.43], [5.47, 1.29, 12.43], [3.64, 7.73, 12.43], [0.0, 5.15, 12.43], [0.0, 2.12, 12.43], [3.64, 0.45, 12.43], [0.0, 8.18, 12.43], [3.64, 4.7, 12.43], [1.5, 0.0, 13.93], [2.14, 2.58, 13.93], [5.15, 2.58, 13.93], [5.79, 0.0, 13.93], [0.0, 3.87, 14.25], [3.64, 9.02, 14.25], [0.0, 9.02, 14.25], [3.64, 3.87, 14.25], [5.79, 7.73, 14.57], [5.15, 5.15, 14.57], [2.14, 5.15, 14.57], [1.5, 7.73, 14.57], [5.45, 1.27, 16.28], [1.81, 1.27, 16.33], [5.47, 6.42, 16.05], [1.82, 6.47, 16.05], [7.27, 2.71, 16.34], [3.63, 10.14, 16.36], [3.66, 7.29, 16.11], [0.01, 5.59, 16.07], [3.66, 2.98, 16.04], [0.02, 9.89, 16.07], [5.16, 5.03, 17.43], [5.78, 7.8, 17.43], [1.52, 7.86, 17.42], [2.16, 5.1, 17.42], [3.77, 8.71, 17.93], [0.18, 4.12, 17.92], [3.63, 3.81, 17.81], [7.27, 9.08, 17.86], [2.1, 2.61, 18.19], [1.48, 0.05, 18.33], [5.71, 10.29, 18.22], [5.05, 2.48, 18.25], [1.89, 7.06, 20.33], [5.58, 5.62, 20.33], [1.67, 1.22, 20.11], [5.45, 1.41, 19.97], [4.75, 8.75, 21.1], [1.13, 3.98, 21.08], [7.24, 2.11, 19.61], [3.59, 0.69, 20.3], [7.06, 8.52, 19.67], [3.43, 4.33, 19.63], [1.62, 0.36, 34.13], [5.27, 1.91, 34.12], [7.14, 1.27, 34.25], [3.49, 1.0, 34.25], [5.86, 8.84, 33.49], [2.22, 8.89, 33.5], [4.05, 9.69, 33.33], [0.41, 8.05, 33.33], [6.57, 0.23, 32.64], [2.93, 2.04, 32.64], [1.79, 9.8, 31.66], [5.43, 7.94, 31.66], [4.36, 0.22, 30.86], [0.71, 2.06, 30.86], [2.54, 1.16, 30.82], [6.18, 1.12, 30.82], [1.39, 8.88, 29.92], [5.03, 8.87, 29.93], [6.84, 9.77, 29.89], [3.19, 7.97, 29.9], [2.15, 0.24, 29.07], [5.78, 2.05, 29.07], [4.56, 9.76, 28.18], [0.93, 7.95, 28.18], [7.15, 0.23, 27.36], [3.51, 2.03, 27.36], [5.32, 1.13, 27.31], [1.67, 1.13, 27.3], [4.18, 8.87, 26.45], [0.52, 8.88, 26.44], [2.34, 9.77, 26.4], [5.99, 7.97, 26.4], [4.92, 0.23, 25.55], [1.28, 2.04, 25.55], [0.07, 9.79, 24.66], [3.69, 7.92, 24.75], [2.65, 0.24, 23.84], [6.31, 2.01, 23.81], [0.84, 1.16, 23.77], [4.48, 1.12, 23.73], [6.97, 8.92, 22.93], [3.27, 8.82, 23.1], [5.11, 9.73, 22.81], [1.44, 7.99, 23.0], [0.53, 0.27, 22.02], [4.03, 1.89, 21.92], [2.97, 9.54, 21.28], [6.51, 8.07, 21.21], [1.62, 5.52, 34.13], [5.27, 7.06, 34.12], [7.14, 6.43, 34.25], [3.49, 6.16, 34.25], [5.86, 3.69, 33.49], [2.22, 3.74, 33.5], [4.05, 4.53, 33.33], [0.41, 2.9, 33.33], [6.57, 5.39, 32.64], [2.93, 7.19, 32.64], [1.79, 4.64, 31.66], [5.43, 2.78, 31.66], [4.36, 5.38, 30.86], [0.71, 7.21, 30.86], [2.54, 6.31, 30.82], [6.18, 6.27, 30.82], [1.39, 3.72, 29.92], [5.03, 3.71, 29.93], [6.84, 4.61, 29.89], [3.19, 2.82, 29.9], [2.15, 5.39, 29.07], [5.78, 7.2, 29.07], [4.56, 4.61, 28.18], [0.93, 2.8, 28.18], [7.15, 5.38, 27.36], [3.51, 7.18, 27.36], [5.32, 6.28, 27.31], [1.67, 6.28, 27.3], [4.17, 3.68, 26.42], [0.54, 3.7, 26.45], [2.35, 4.6, 26.38], [5.98, 2.8, 26.39], [4.92, 5.36, 25.59], [1.27, 7.21, 25.6], [0.05, 4.64, 24.74], [3.72, 2.78, 24.62], [2.63, 5.35, 23.88], [6.27, 7.21, 23.89], [0.8, 6.3, 23.88], [4.44, 6.26, 23.86], [6.92, 3.74, 23.07], [3.34, 3.64, 22.86], [5.1, 4.58, 22.96], [1.48, 2.85, 22.74], [0.42, 5.41, 22.18], [4.07, 7.2, 22.16], [2.89, 4.64, 21.21], [6.67, 3.03, 21.19]], "relaxed_positions_A": [[1.55, 10.13, 6.75], [2.23, 2.63, 6.72], [5.2, 2.76, 6.76], [5.88, 10.26, 6.71], [7.08, 4.16, 6.9], [3.44, 8.72, 6.9], [7.27, 8.99, 7.17], [3.62, 3.89, 7.17], [5.81, 7.76, 7.41], [5.1, 5.18, 7.4], [2.17, 5.13, 7.41], [1.46, 7.71, 7.4], [5.49, 1.26, 8.39], [1.85, 1.31, 8.38], [5.45, 6.48, 8.83], [1.81, 6.41, 8.83], [0.01, 2.75, 8.47], [3.66, 10.13, 8.46], [3.61, 7.31, 8.74], [7.25, 5.57, 8.75], [3.67, 3.0, 8.84], [0.03, 9.88, 8.84], [5.13, 5.16, 10.3], [5.77, 7.76, 10.31], [1.49, 7.73, 10.3], [2.13, 5.12, 10.31], [3.64, 9.13, 10.6], [7.29, 3.76, 10.6], [3.65, 3.86, 10.64], [7.29, 9.03, 10.64], [2.12, 2.61, 10.99], [1.53, 10.26, 11.0], [5.77, 10.28, 10.99], [5.17, 2.63, 11.0], [1.82, 6.44, 12.43], [5.47, 6.44, 12.43], [1.82, 1.29, 12.43], [5.47, 1.29, 12.43], [3.64, 7.73, 12.43], [0.0, 5.15, 12.43], [0.0, 2.12, 12.43], [3.64, 0.45, 12.43], [0.0, 8.18, 12.43], [3.64, 4.7, 12.43], [1.5, 0.0, 13.93], [2.14, 2.58, 13.93], [5.15, 2.58, 13.93], [5.79, 0.0, 13.93], [0.0, 3.87, 14.25], [3.64, 9.02, 14.25], [0.0, 9.02, 14.25], [3.64, 3.87, 14.25], [5.79, 7.73, 14.57], [5.15, 5.15, 14.57], [2.14, 5.15, 14.57], [1.5, 7.73, 14.57], [5.45, 1.28, 16.29], [1.8, 1.26, 16.36], [5.47, 6.41, 16.05], [1.82, 6.47, 16.04], [7.26, 2.72, 16.33], [3.63, 10.13, 16.34], [3.66, 7.28, 16.11], [0.02, 5.59, 16.06], [3.66, 3.0, 16.03], [0.01, 9.88, 16.06], [5.18, 5.02, 17.41], [5.78, 7.8, 17.41], [1.54, 7.86, 17.42], [2.16, 5.11, 17.4], [3.79, 8.71, 17.94], [0.2, 4.13, 17.94], [3.63, 3.82, 17.79], [7.28, 9.07, 17.83], [2.09, 2.62, 18.16], [1.48, 0.06, 18.29], [5.72, 10.28, 18.19], [5.03, 2.46, 18.21], [1.9, 7.07, 20.32], [5.59, 5.58, 20.33], [1.66, 1.22, 20.11], [5.45, 1.39, 19.93], [4.72, 8.77, 21.09], [1.13, 3.93, 21.1], [7.23, 2.1, 19.58], [3.59, 0.76, 20.36], [7.06, 8.52, 19.65], [3.44, 4.3, 19.63], [1.6, 0.36, 34.14], [5.25, 1.91, 34.14], [7.12, 1.27, 34.26], [3.47, 1.0, 34.26], [5.84, 8.84, 33.51], [2.2, 8.89, 33.51], [4.03, 9.69, 33.34], [0.39, 8.05, 33.34], [6.55, 0.23, 32.65], [2.91, 2.04, 32.66], [1.77, 9.8, 31.68], [5.41, 7.94, 31.68], [4.34, 0.22, 30.88], [0.69, 2.05, 30.88], [2.52, 1.16, 30.84], [6.16, 1.12, 30.83], [1.37, 8.87, 29.94], [5.01, 8.86, 29.95], [6.82, 9.77, 29.91], [3.17, 7.97, 29.91], [2.13, 0.24, 29.09], [5.76, 2.04, 29.08], [4.54, 9.76, 28.2], [0.91, 7.95, 28.2], [7.13, 0.22, 27.38], [3.49, 2.02, 27.38], [5.3, 1.13, 27.33], [1.65, 1.13, 27.32], [4.18, 8.87, 26.46], [0.52, 8.87, 26.46], [2.34, 9.76, 26.42], [5.99, 7.97, 26.41], [4.94, 0.23, 25.56], [1.29, 2.03, 25.55], [0.05, 9.79, 24.69], [3.69, 7.91, 24.76], [2.66, 0.24, 23.87], [6.31, 2.02, 23.84], [0.84, 1.15, 23.78], [4.48, 1.12, 23.75], [6.97, 8.91, 22.92], [3.28, 8.81, 23.11], [5.13, 9.71, 22.84], [1.45, 8.0, 22.98], [0.52, 0.28, 22.04], [4.09, 1.9, 21.94], [2.95, 9.59, 21.3], [6.47, 8.06, 21.18], [1.6, 5.52, 34.14], [5.25, 7.06, 34.14], [7.12, 6.42, 34.26], [3.47, 6.15, 34.26], [5.84, 3.69, 33.51], [2.2, 3.74, 33.51], [4.03, 4.53, 33.34], [0.39, 2.89, 33.34], [6.55, 5.39, 32.65], [2.91, 7.19, 32.66], [1.77, 4.64, 31.68], [5.41, 2.78, 31.68], [4.34, 5.38, 30.88], [0.69, 7.21, 30.88], [2.52, 6.31, 30.84], [6.16, 6.27, 30.83], [1.37, 3.72, 29.94], [5.01, 3.71, 29.95], [6.82, 4.61, 29.91], [3.17, 2.82, 29.91], [2.13, 5.39, 29.09], [5.76, 7.2, 29.08], [4.54, 4.61, 28.2], [0.91, 2.8, 28.2], [7.13, 5.38, 27.38], [3.49, 7.18, 27.38], [5.3, 6.28, 27.33], [1.65, 6.28, 27.32], [4.17, 3.68, 26.44], [0.54, 3.69, 26.47], [2.34, 4.6, 26.4], [5.98, 2.8, 26.4], [4.92, 5.36, 25.59], [1.28, 7.2, 25.6], [0.04, 4.65, 24.75], [3.71, 2.78, 24.64], [2.64, 5.36, 23.89], [6.27, 7.21, 23.9], [0.8, 6.3, 23.88], [4.45, 6.26, 23.87], [6.93, 3.75, 23.08], [3.35, 3.64, 22.87], [5.12, 4.57, 22.96], [1.5, 2.86, 22.78], [0.46, 5.4, 22.18], [4.09, 7.19, 22.16], [2.88, 4.63, 21.2], [6.7, 2.95, 21.21]], "largest_force_eV_per_A": 0.059}, "notes_on_the_results": {"warnings": ["The joined cell has rearranged, moving an atom of O in Bi₂Ir₂O₇ by 2.2 Å, and another search could end elsewhere.", "The crystals have begun to react or mix, and the values include that. These atoms have lost at least half of their shortest bonds to their own crystal, and are bonded to the other: 2 Bi of Bi₂Ir₂O₇ (from O to V) and 2 O of Bi₂Ir₂O₇ (from Bi to V).", "The method joins the film to the table's slab again only where under 0.5 J/m² of work is left, so this joined cell is the search's own, and may not be the lowest. A lower one would have a higher work, and could have another line-up and dipole.", "The comparison with measurements had each search's own bare slabs and joined cell, so it doesn't test a work that is found this way."]}, "run_times": ["structure search with the learned potential PET-MAD and D3 (184 atoms): 1,208 s on 16 vCPUs (AMD EPYC).", "r²SCAN+rVV10 relaxation of a slab in our DFT code, 8 runs (88 to 184 atoms): 82 to 1,811 s each on 16 vCPUs (AMD EPYC).", "r²SCAN+rVV10 single point of a slab in our DFT code, 3 runs (184 atoms): 296 to 432 s each on 60 vCPUs (Intel Xeon).", "r²SCAN+rVV10 single point of a slab in our DFT code, 4 runs (88 to 96 atoms): 89 to 169 s each on 16 vCPUs (AMD EPYC, Intel Xeon).", "r²SCAN+rVV10 single point of the table's slab in our DFT code (88 atoms): 102 s on 16 vCPUs (AMD EPYC)."]}